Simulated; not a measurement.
{"material": "amorphous Mg₀.₇Sc₀.₃O₁.₁₅ on monolayer WSe₂", "family": "amorphous insulators on monolayer channels", "design": {"channel": "WSe2", "host": "Mg", "guest": "Sc", "share": 0.3, "nitrogen": 0}, "what": "one periodic stack of amorphous Mg₀.₇Sc₀.₃O₁.₁₅ and monolayer WSe₂, with two interfaces", "formula": "Mg47Sc20W12H8O81Se24", "method": "A stack is periodic, with one perfect trigonal prismatic sheet of 12 formula units between the two faces of a film of the insulator. The film was melted and quenched alone by the learned potential PET-MAD, with every mass set to 25 u, and four hydrogens on each face, which extra anions balance (two H₂O in an oxide). Restraints kept it within 21 Å, the anions apart, and each hydrogen on an anion near its face. That potential, with D3's dispersion, laid the sheet on the film and set the stack's height. Then r²SCAN+rVV10 relaxed its atoms for up to about eight steps at Γ, and r²SCAN at one other k-point lined up the sheet and the film's middle by the potentials at their atoms. The insulator's edges are medians over 6 cells of the glass alone, which PET-MAD quenched and r²SCAN relaxed. They are from PBE0 with 1/ε∞ of exact exchange, in one snapshot of PET-MAD's zero-point and 300 K vibrations. The sheet is cut from the 2H crystal, as r²SCAN+rVV10 relaxes that. Its edges are the free sheet's in HSE06, each moved as spin–orbit coupling moves r²SCAN's. The code is our DFT code, but for the crystal, the spin–orbit shifts and the glass's ε∞, which are VASP's.", "check_against_measurements": {"summary": "This method failed its check, against 20 barriers for holes by photoemission on MoS₂ and WS₂ of one or more layers. A change of insulator was 1.31 eV off (root mean square), where 0.5 was allowed and predicting no change gives 1.28. The values were 1.0 eV off, and the worst, one each of TiO₂ and ZnO, 2.5 eV. Three changes of channel on silica were 0.95 eV off, against 0.57. Six conduction edges by internal photoemission were from 0.4 eV too low to 1.4 eV too high. These figures are from before hydrogen was tethered to the anions in the melt. The channel's gap, which the barrier for electrons subtracts, is unchecked, as are the density, the permittivity and the bonds.", "properties": {}}, "caveats": ["The barriers rest on the dipoles of the film's faces, which the potential and the assumed amount of hydrogen set, and the standard errors leave that out. The potential feels no long-range field, and nothing keeps a film unpolarised. So a stack's barriers are for the film's middle, between faces whose own can differ by 2 eV. An insulator that is grown on a sheet may meet it quite differently, and its screening of the sheet's gap isn't included.", "A stack has a gap if r²SCAN gives it over 0.3 eV at its one k-point. The others are averaged in, and the mean is unsound if they are the majority.", "By our own rule, a cell is partly crystallised if its cations' strongest Bragg peak is over half a perfect crystal's. Glassy ones have 0.15 to 0.4 of it, and some lie between.", "The hybrid's gaps of these glasses can miss those of real films by about 2 eV either way. Silica's is 9.9 eV against a measured 8.9 (Afanas'ev and Stesmans, 2000).", "The quick quench leaves defects in some films, such as molecules of water, or silicon with under four anions."], "this_stack": {"electron_barrier_ev": 2.402, "hole_barrier_ev": 1.644, "r2scan_gap_at_one_k_point_ev": 1.983}, "mean_of_all_stacks": {"electron_barrier_ev": 2.326, "hole_barrier_ev": 1.719, "percent_with_a_gap": 100.0}, "partly_crystallised": false, "strongest_bragg_peak_of_the_cations": 0.207, "closest_pair_across_without_hydrogen": {"atoms": "Se–O", "angstrom": 3.05}, "hydrogens_on_no_anion": 0, "oxygens_with_two_or_more_hydrogens": 0, "quench_ps": 14.7, "structure_from_learned_potential": {"lattice_angstrom": [[11.424, 0.0, 0.0], [-5.712, 9.894, 0.0], [0.0, 0.0, 24.668]], "sites_fractional": [["W", 0.1705, 0.6771, 0.0652], ["Se", 0.837, 0.344, 0.9988], ["Se", 0.8384, 0.3452, 0.1339], ["W", 0.3376, 0.0112, 0.0659], ["Se", 0.0028, 0.6765, 0.9985], ["Se", 0.0032, 0.6766, 0.1326], ["W", 0.1696, 0.177, 0.0665], ["Se", 0.8366, 0.8433, 0.9988], ["Se", 0.8364, 0.8435, 0.1341], ["W", 0.3382, 0.5144, 0.0662], ["Se", 0.0036, 0.1766, 0.999], ["Se", 0.0036, 0.1776, 0.1338], ["W", 0.5034, 0.843, 0.0658], ["Se", 0.1705, 0.5101, 0.9981], ["Se", 0.1701, 0.5109, 0.133], ["W", 0.5064, 0.3454, 0.0666], ["Se", 0.1696, 0.009, 0.9996], ["Se", 0.1706, 0.0102, 0.1334], ["W", 0.6701, 0.677, 0.0664], ["Se", 0.3393, 0.3474, 0.0007], ["Se", 0.3377, 0.3467, 0.1323], ["W", 0.8374, 0.01, 0.0665], ["Se", 0.5046, 0.6779, 0.9983], ["Se", 0.5041, 0.6784, 0.134], ["W", 0.6703, 0.1785, 0.0665], ["Se", 0.3374, 0.8444, 0.9981], ["Se", 0.3376, 0.8446, 0.1323], ["W", 0.8359, 0.5101, 0.0661], ["Se", 0.504, 0.1786, 0.9987], ["Se", 0.5034, 0.1772, 0.1337], ["W", 0.0022, 0.8433, 0.0663], ["Se", 0.6706, 0.5107, 0.9985], ["Se", 0.6708, 0.5108, 0.1344], ["W", 0.0038, 0.3439, 0.0658], ["Se", 0.6706, 0.0115, 0.9999], ["Se", 0.6699, 0.0103, 0.1333], ["O", 0.909, 0.0658, 0.7088], ["Sc", 0.606, 0.7479, 0.4808], ["Mg", 0.5237, 0.9733, 0.8457], ["O", 0.6189, 0.6163, 0.8603], ["O", 0.1992, 0.3015, 0.7227], ["Mg", 0.3276, 0.3427, 0.7849], ["Mg", 0.9047, 0.8904, 0.691], ["Mg", 0.36, 0.6135, 0.5463], ["Mg", 0.7024, 0.0095, 0.5325], ["O", 0.2736, 0.0191, 0.5615], ["O", 0.3361, 0.0315, 0.4533], ["O", 0.2432, 0.4468, 0.5024], ["Mg", 0.1037, 0.0626, 0.84], ["O", 0.5248, 0.2965, 0.8013], ["O", 0.8202, 0.5642, 0.3812], ["O", 0.0174, 0.4258, 0.3041], ["O", 0.8011, 0.676, 0.7756], ["Mg", 0.665, 0.4961, 0.8101], ["O", 0.244, 0.8305, 0.758], ["O", 0.9129, 0.9531, 0.6127], ["O", 0.7383, 0.5564, 0.5868], ["O", 0.4618, 0.3884, 0.6458], ["O", 0.891, 0.8589, 0.3185], ["O", 0.7824, 0.4241, 0.8324], ["Mg", 0.7308, 0.9248, 0.6307], ["O", 0.5788, 0.536, 0.3194], ["Mg", 0.3513, 0.6852, 0.4109], ["Mg", 0.1333, 0.5205, 0.6215], ["O", 0.6736, 0.1505, 0.8728], ["O", 0.5607, 0.2137, 0.6105], ["Mg", 0.7754, 0.7479, 0.5865], ["Mg", 0.3999, 0.4265, 0.4717], ["O", 0.5284, 0.0145, 0.5382], ["O", 0.8519, 0.5554, 0.2692], ["O", 0.9771, 0.8777, 0.8418], ["Mg", 0.6964, 0.4555, 0.3126], ["O", 0.7398, 0.3369, 0.5272], ["O", 0.0542, 0.3192, 0.6076], ["O", 0.9644, 0.301, 0.5034], ["Sc", 0.5467, 0.2042, 0.5284], ["O", 0.4206, 0.2879, 0.5364], ["Mg", 0.4123, 0.7518, 0.6716], ["Mg", 0.7129, 0.3951, 0.6288], ["Mg", 0.3888, 0.1057, 0.2841], ["O", 0.6775, 0.836, 0.5543], ["Mg", 0.8814, 0.187, 0.4426], ["O", 0.3839, 0.8725, 0.3868], ["O", 0.0814, 0.6614, 0.8277], ["Mg", 0.384, 0.1759, 0.8527], ["O", 0.992, 0.3444, 0.8899], ["Sc", 0.528, 0.6793, 0.3324], ["Mg", 0.8755, 0.2927, 0.5757], ["O", 0.5344, 0.2733, 0.3277], ["O", 0.5952, 0.173, 0.4421], ["Mg", 0.648, 0.5736, 0.4005], ["Mg", 0.0086, 0.1479, 0.6404], ["O", 0.3367, 0.5847, 0.6256], ["O", 0.2962, 0.2483, 0.4328], ["Mg", 0.814, 0.921, 0.3796], ["O", 0.4368, 0.7721, 0.4821], ["Mg", 0.1905, 0.1062, 0.7156], ["Mg", 0.8568, 0.1578, 0.8603], ["Mg", 0.9198, 0.4651, 0.7014], ["O", 0.3702, 0.2384, 0.2423], ["Sc", 0.7586, 0.3923, 0.4498], ["O", 0.0445, 0.9204, 0.4236], ["Mg", 0.3534, 0.4673, 0.6838], ["O", 0.239, 0.1979, 0.8936], ["Sc", 0.5414, 0.0303, 0.6264], ["O", 0.065, 0.8978, 0.7175], ["O", 0.3103, 0.4629, 0.837], ["Sc", 0.4558, 0.2161, 0.405], ["Sc", 0.0741, 0.9563, 0.5818], ["O", 0.6889, 0.1517, 0.3122], ["Mg", 0.5375, 0.469, 0.5755], ["Mg", 0.2582, 0.1235, 0.498], ["Mg", 0.9956, 0.5413, 0.3763], ["Mg", 0.9223, 0.9413, 0.484], ["O", 0.0683, 0.7798, 0.6072], ["Sc", 0.8849, 0.2477, 0.3335], ["O", 0.725, 0.7572, 0.6629], ["O", 0.922, 0.7894, 0.5264], ["Sc", 0.0058, 0.2382, 0.7563], ["Mg", 0.6546, 0.6675, 0.7282], ["Sc", 0.681, 0.2476, 0.7869], ["Mg", 0.6883, 0.9922, 0.7445], ["O", 0.2566, 0.1359, 0.7914], ["O", 0.5022, 0.4919, 0.7496], ["Mg", 0.9894, 0.5248, 0.2446], ["O", 0.2698, 0.0838, 0.3486], ["Mg", 0.0084, 0.7776, 0.7848], ["Sc", 0.4687, 0.9638, 0.4577], ["O", 0.1688, 0.6314, 0.5491], ["Mg", 0.9149, 0.7202, 0.4483], ["Mg", 0.5395, 0.962, 0.3267], ["Mg", 0.2567, 0.815, 0.8432], ["O", 0.0166, 0.4313, 0.7644], ["O", 0.3492, 0.8695, 0.638], ["O", 0.1085, 0.6173, 0.6866], ["O", 0.1585, 0.5428, 0.4076], ["O", 0.6444, 0.8742, 0.3412], ["O", 0.3671, 0.003, 0.8551], ["Sc", 0.2031, 0.9149, 0.3921], ["O", 0.6515, 0.8089, 0.7781], ["O", 0.5512, 0.0482, 0.7704], ["Sc", 0.4513, 0.6466, 0.8103], ["O", 0.9083, 0.4565, 0.618], ["O", 0.5131, 0.5777, 0.5226], ["O", 0.7163, 0.3698, 0.7107], ["Sc", 0.782, 0.8044, 0.8331], ["O", 0.1, 0.738, 0.3491], ["O", 0.1666, 0.1221, 0.635], ["Mg", 0.2672, 0.7697, 0.304], ["Mg", 0.1948, 0.4717, 0.3367], ["O", 0.4029, 0.7715, 0.8442], ["O", 0.5809, 0.4019, 0.4391], ["O", 0.3788, 0.1365, 0.697], ["O", 0.7777, 0.9962, 0.462], ["O", 0.3466, 0.6519, 0.3235], ["Sc", 0.1887, 0.6297, 0.7581], ["Mg", 0.3696, 0.0299, 0.7636], ["Mg", 0.9269, 0.7091, 0.3186], ["O", 0.4881, 0.6123, 0.4105], ["O", 0.9458, 0.5689, 0.4761], ["O", 0.9533, 0.138, 0.375], ["Mg", 0.5202, 0.3326, 0.7167], ["O", 0.165, 0.6774, 0.2392], ["O", 0.7555, 0.1042, 0.6004], ["O", 0.2402, 0.3304, 0.3307], ["O", 0.7615, 0.9569, 0.8767], ["Sc", 0.3614, 0.189, 0.6198], ["O", 0.7629, 0.7587, 0.4327], ["O", 0.812, 0.1741, 0.7822], ["O", 0.3593, 0.6315, 0.7364], ["Mg", 0.1684, 0.8174, 0.6808], ["O", 0.0796, 0.0956, 0.5193], ["Sc", 0.9639, 0.4651, 0.842], ["Sc", 0.0972, 0.4981, 0.4851], ["O", 0.0332, 0.1805, 0.8277], ["O", 0.59, 0.9193, 0.6752], ["Sc", 0.9344, 0.616, 0.563], ["Mg", 0.248, 0.8314, 0.5714], ["Mg", 0.1109, 0.2775, 0.5375], ["O", 0.8686, 0.3342, 0.3998], ["Mg", 0.155, 0.3322, 0.8767], ["Mg", 0.4134, 0.3604, 0.3031], ["O", 0.4002, 0.9481, 0.2794], ["Sc", 0.1568, 0.1674, 0.3752], ["H", 0.301, 0.2226, 0.2167], ["H", 0.2097, 0.7325, 0.2082], ["H", 0.8599, 0.8726, 0.2842], ["H", 0.6412, 0.2028, 0.3171], ["H", 0.6645, 0.199, 0.9026], ["H", 0.7369, 0.9402, 0.9143], ["H", 0.5884, 0.5895, 0.8969], ["H", 0.2309, 0.1729, 0.9312]]}, "structure_after_r2scan": {"lattice_angstrom": [[11.424, 0.0, 0.0], [-5.712, 9.894, 0.0], [0.0, 0.0, 24.668]], "sites_fractional": [["W", 0.2065, 0.7088, 0.0679], ["Se", 0.8723, 0.3748, 0.0012], ["Se", 0.876, 0.3778, 0.1372], ["W", 0.3745, 0.0416, 0.0696], ["Se", 0.0384, 0.7081, 0.0003], ["Se", 0.0386, 0.7093, 0.1352], ["W", 0.2075, 0.2094, 0.0691], ["Se", 0.8726, 0.8757, 0.0007], ["Se", 0.8725, 0.8749, 0.137], ["W", 0.3737, 0.5437, 0.0677], ["Se", 0.04, 0.2082, 0.0013], ["Se", 0.0407, 0.2095, 0.1366], ["W", 0.5398, 0.8757, 0.0691], ["Se", 0.2057, 0.5417, 0.9997], ["Se", 0.2076, 0.5421, 0.1352], ["W", 0.5407, 0.3761, 0.0695], ["Se", 0.2072, 0.0397, 0.0025], ["Se", 0.2052, 0.0402, 0.1362], ["W", 0.7067, 0.709, 0.0688], ["Se", 0.3754, 0.3771, 0.0014], ["Se", 0.374, 0.379, 0.136], ["W", 0.8734, 0.0418, 0.0693], ["Se", 0.5412, 0.7108, 0.0005], ["Se", 0.5395, 0.7084, 0.1364], ["W", 0.7067, 0.2096, 0.07], ["Se", 0.3744, 0.8765, 0.0007], ["Se", 0.3729, 0.8743, 0.1367], ["W", 0.8722, 0.5418, 0.0687], ["Se", 0.5404, 0.209, 0.0018], ["Se", 0.5397, 0.2093, 0.1377], ["W", 0.0376, 0.8745, 0.0685], ["Se", 0.7062, 0.5418, 0.001], ["Se", 0.7067, 0.5428, 0.1371], ["W", 0.0402, 0.3756, 0.0682], ["Se", 0.7073, 0.0438, 0.0023], ["Se", 0.7065, 0.0417, 0.1373], ["O", 0.8991, 0.0588, 0.7085], ["Sc", 0.5995, 0.7415, 0.4793], ["Mg", 0.5085, 0.9749, 0.8467], ["O", 0.6096, 0.6089, 0.8613], ["O", 0.1859, 0.2976, 0.7204], ["Mg", 0.3113, 0.3429, 0.783], ["Mg", 0.8978, 0.885, 0.6907], ["Mg", 0.3554, 0.6078, 0.5453], ["Mg", 0.6894, 0.9983, 0.5326], ["O", 0.2666, 0.0138, 0.561], ["O", 0.3264, 0.021, 0.4525], ["O", 0.2364, 0.4398, 0.5021], ["Mg", 0.099, 0.0594, 0.8404], ["O", 0.5223, 0.2904, 0.8002], ["O", 0.8116, 0.5563, 0.3792], ["O", 0.0101, 0.4157, 0.3042], ["O", 0.7925, 0.666, 0.7776], ["Mg", 0.6594, 0.4877, 0.8127], ["O", 0.2337, 0.8223, 0.7584], ["O", 0.9051, 0.9465, 0.6123], ["O", 0.7315, 0.5498, 0.5853], ["O", 0.4545, 0.3818, 0.6443], ["O", 0.8842, 0.8518, 0.3158], ["O", 0.7727, 0.4102, 0.8353], ["Mg", 0.7233, 0.9187, 0.6317], ["O", 0.5701, 0.527, 0.3169], ["Mg", 0.345, 0.677, 0.4091], ["Mg", 0.1257, 0.5143, 0.6199], ["O", 0.666, 0.1304, 0.8791], ["O", 0.5521, 0.2053, 0.6095], ["Mg", 0.7674, 0.741, 0.5866], ["Mg", 0.3916, 0.4167, 0.4708], ["O", 0.5155, 0.0034, 0.537], ["O", 0.8444, 0.5482, 0.2672], ["O", 0.9742, 0.8732, 0.8412], ["Mg", 0.6891, 0.4469, 0.3114], ["O", 0.7306, 0.3264, 0.5256], ["O", 0.0454, 0.3124, 0.606], ["O", 0.9566, 0.2932, 0.5018], ["Sc", 0.537, 0.1939, 0.5276], ["O", 0.414, 0.2807, 0.5346], ["Mg", 0.4035, 0.7459, 0.6717], ["Mg", 0.7045, 0.3878, 0.6273], ["Mg", 0.3794, 0.0968, 0.2828], ["O", 0.6657, 0.8261, 0.5546], ["Mg", 0.8694, 0.1764, 0.4421], ["O", 0.3747, 0.8641, 0.3842], ["O", 0.0726, 0.6511, 0.8281], ["Mg", 0.377, 0.1764, 0.8502], ["O", 0.9854, 0.3381, 0.8928], ["Sc", 0.5198, 0.6702, 0.3299], ["Mg", 0.8663, 0.2842, 0.5742], ["O", 0.5244, 0.2643, 0.3254], ["O", 0.5857, 0.1633, 0.4403], ["Mg", 0.6394, 0.5657, 0.3987], ["Mg", 0.0031, 0.1438, 0.6406], ["O", 0.3294, 0.5801, 0.6249], ["O", 0.2876, 0.2387, 0.4315], ["Mg", 0.8056, 0.9117, 0.3768], ["O", 0.4297, 0.7645, 0.4799], ["Mg", 0.1825, 0.1012, 0.7148], ["Mg", 0.8506, 0.1485, 0.8625], ["Mg", 0.9133, 0.4589, 0.6991], ["O", 0.3526, 0.2258, 0.2403], ["Sc", 0.7488, 0.3824, 0.4485], ["O", 0.0372, 0.917, 0.4206], ["Mg", 0.3465, 0.4611, 0.6817], ["O", 0.2379, 0.2041, 0.8938], ["Sc", 0.5337, 0.0232, 0.6261], ["O", 0.0578, 0.8921, 0.7173], ["O", 0.2973, 0.4633, 0.836], ["Sc", 0.4472, 0.2072, 0.4034], ["Sc", 0.0659, 0.9502, 0.5806], ["O", 0.6825, 0.1452, 0.3097], ["Mg", 0.5312, 0.4624, 0.5737], ["Mg", 0.2505, 0.1159, 0.497], ["Mg", 0.9877, 0.5336, 0.3775], ["Mg", 0.9152, 0.9353, 0.4822], ["O", 0.0603, 0.7736, 0.6064], ["Sc", 0.8768, 0.2381, 0.3327], ["O", 0.7179, 0.7502, 0.664], ["O", 0.915, 0.783, 0.5247], ["Sc", 0.9938, 0.2295, 0.7562], ["Mg", 0.6474, 0.6601, 0.7297], ["Sc", 0.6764, 0.2437, 0.7838], ["Mg", 0.6769, 0.9825, 0.7466], ["O", 0.2495, 0.1393, 0.7903], ["O", 0.4893, 0.4842, 0.7484], ["Mg", 0.9849, 0.5183, 0.2472], ["O", 0.2617, 0.0737, 0.3472], ["Mg", 0.0023, 0.7703, 0.7843], ["Sc", 0.4612, 0.9558, 0.4557], ["O", 0.1583, 0.6251, 0.5481], ["Mg", 0.9061, 0.7128, 0.4467], ["Mg", 0.5332, 0.9553, 0.3235], ["Mg", 0.2468, 0.8085, 0.8426], ["O", 0.0036, 0.4222, 0.7639], ["O", 0.3411, 0.8634, 0.6376], ["O", 0.1012, 0.6103, 0.6856], ["O", 0.1516, 0.5343, 0.4068], ["O", 0.6361, 0.8655, 0.3382], ["O", 0.3508, 0.9991, 0.8548], ["Sc", 0.1956, 0.9062, 0.391], ["O", 0.6449, 0.8021, 0.7806], ["O", 0.5419, 0.0437, 0.7712], ["Sc", 0.4451, 0.6477, 0.8115], ["O", 0.9006, 0.45, 0.6162], ["O", 0.5066, 0.5699, 0.5204], ["O", 0.71, 0.3615, 0.7096], ["Sc", 0.778, 0.7967, 0.8347], ["O", 0.0915, 0.7286, 0.3482], ["O", 0.1591, 0.1161, 0.6342], ["Mg", 0.2615, 0.7617, 0.3048], ["Mg", 0.1872, 0.4607, 0.3365], ["O", 0.4004, 0.774, 0.8477], ["O", 0.5722, 0.3932, 0.4365], ["O", 0.3706, 0.1303, 0.6964], ["O", 0.7639, 0.9856, 0.4618], ["O", 0.3381, 0.6412, 0.3221], ["Sc", 0.1778, 0.62, 0.7576], ["Mg", 0.3598, 0.0226, 0.7623], ["Mg", 0.9185, 0.701, 0.3176], ["O", 0.4822, 0.6063, 0.4083], ["O", 0.938, 0.5604, 0.4737], ["O", 0.9429, 0.1274, 0.3748], ["Mg", 0.5106, 0.3266, 0.7168], ["O", 0.1614, 0.6668, 0.2392], ["O", 0.7437, 0.0962, 0.5998], ["O", 0.2293, 0.317, 0.3295], ["O", 0.7772, 0.9516, 0.8831], ["Sc", 0.3536, 0.1823, 0.6189], ["O", 0.7558, 0.7515, 0.4307], ["O", 0.8026, 0.1646, 0.7847], ["O", 0.3526, 0.6312, 0.7377], ["Mg", 0.16, 0.8105, 0.6801], ["O", 0.0718, 0.0882, 0.5179], ["Sc", 0.9563, 0.4555, 0.8423], ["Sc", 0.0905, 0.4902, 0.4844], ["O", 0.0273, 0.1765, 0.828], ["O", 0.5817, 0.9134, 0.6761], ["Sc", 0.9289, 0.6107, 0.5612], ["Mg", 0.2413, 0.826, 0.5709], ["Mg", 0.1026, 0.2698, 0.5365], ["O", 0.8586, 0.324, 0.3986], ["Mg", 0.1478, 0.3278, 0.8768], ["Mg", 0.4041, 0.3504, 0.3019], ["O", 0.3915, 0.9392, 0.2766], ["Sc", 0.1455, 0.1534, 0.3749], ["H", 0.2662, 0.2012, 0.225], ["H", 0.2058, 0.7326, 0.2112], ["H", 0.8494, 0.8629, 0.2819], ["H", 0.634, 0.1955, 0.3145], ["H", 0.6634, 0.197, 0.902], ["H", 0.697, 0.9227, 0.9046], ["H", 0.5729, 0.5799, 0.8971], ["H", 0.2365, 0.1824, 0.9316]]}, "definitions": "The barrier for holes is the channel's valence edge less the insulator's, and that for electrons is the insulator's conduction edge less the channel's. By our own rule, the glass's valence edge passes over one filled level for every 20 anions, which in oxides usually puts it 0.2 to 0.7 eV under the highest, and with nitrogen can put it further. Its conduction edge passes over up to as many empty levels that are spread over fewer than ten atoms.", "run_times": ["r²SCAN and HSE06 on the channel in our DFT code, 2 runs (3 to 12 atoms): 24 to 45 s each on 16 vCPUs (AMD EPYC, Intel Xeon).", "melt, quench and vibrations of the glass with PET-MAD, 6 runs (129 atoms): 1,053 to 1,224 s each on 4 vCPUs (Intel Xeon).", "r²SCAN relaxation of the glass in our DFT code, 6 runs (129 atoms): 95 to 346 s each on 16 vCPUs (AMD EPYC, Intel Xeon).", "levels of the glass in our DFT code, once with HSE06 and twice with dielectric-dependent PBE0, 6 runs (129 atoms): 349 to 527 s each on 16 vCPUs (AMD EPYC).", "melt and quench of the film with PET-MAD, 16 runs (156 atoms): 1,357 to 3,594 s each on 4 vCPUs (AMD EPYC, Intel Xeon).", "relaxation of the sheet on the film with PET-MAD and D3, 16 runs (192 atoms): 542 to 952 s each on 4 vCPUs (AMD EPYC).", "r²SCAN+rVV10 relaxation of the stack in our DFT code, 16 runs (192 atoms): 79 to 324 s each on 16 vCPUs (AMD EPYC, Intel Xeon)."]}